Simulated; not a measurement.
{"formula": "KErSnBr6", "space_group": "P312", "property": "relaxed structure and formation energy", "method": {"name": "r²SCAN+rVV10", "program": "our DFT code"}, "notes": ["A learned potential took the relaxation's first steps, and DFT finished it. No distortion of lower symmetry was looked for, except any that an order of spins or orbitals brings, so the crystal may be unstable against one.", "The values with spin–orbit coupling rest on a further run, with no atom moved. All the others leave it out.", "The hull is built from a list of measured and predicted phases of these elements, in the same method. Most of those were relaxed by a learned potential and then loosely by DFT, which in a few left the potential's cell as it was.", "Our list of phases has no other structure of this formula, so none was compared.", "Er is calculated as trivalent, with its 4f electrons held in the core, so their moment and levels are left out. Its PAW file is pslibrary's, regenerated with an added f projector that was set by agreement with VASP.", "Holding 4f in the core leaves false steps in formation energy from one lanthanide to the next. The energy above the hull mostly cancels these steps. A frozen 4f shell overstates the lanthanides' contraction. In our r²SCAN tests against measured cells, insulators' volumes were typically 2% too large with Pr or Nd and 1 to 2% too small with Dy to Tm, against 0.5% too large with Y, La or Lu.", "The gap in r²SCAN+rVV10 is usually too narrow, but the 4f levels that are left out, above all Pr's and Tb's, can really lie inside a wide gap, and make the real one narrower still.", "With spin–orbit coupling a gap in r²SCAN+rVV10 is usually too narrow, so it needn't be nearer the real one than the gap without.", "Its values with spin–orbit coupling are our DFT code's without it, plus the changes that VASP finds in r²SCAN, since our DFT code can't add it with our PAW files that hold 4f electrons in the core."], "values": {"formation_energy_eV_per_atom": -1.658, "energy_above_hull_meV_per_atom": 25, "band_gap_eV": 3.77, "gap_is_direct": true, "least_direct_gap_eV": 3.77, "density_g_per_cm3": 4.15, "volume_Å3_per_atom": 35.81, "magnetic_order_without_4f_moments": "none", "formation_energy_with_spin_orbit_eV_per_atom": -1.649, "band_gap_with_spin_orbit_eV": 3.52, "least_direct_gap_with_spin_orbit_eV": 3.52, "dimensions_of_bonding": 3, "is_polar": false, "nearest_neighbours_Å": {"Er–Br": 2.77, "Sn–Br": 2.96, "K–Br": 3.23}, "neighbours": {"K": "6 Br at 3.23 Å [KBr₆ octahedron, angles 83 to 93°]", "Er": "6 Br at 2.77 Å [ErBr₆ octahedron, angles 87 to 94°]", "Sn": "6 Br at 2.96 Å [SnBr₆ octahedron, angles 80 to 95°]", "Br": "1 Er at 2.77 Å, 1 Sn at 2.96 Å and 1 K at 3.23 Å"}, "lowest_mixture_of_other_formulas": [{"formula": "KSn2Br5", "space_group": "I4/mcm", "share_of_atoms": 0.444, "formation_energy_eV_per_atom": -1.143, "structure_is_from": "the Materials Project"}, {"formula": "ErBr3", "space_group": "C2/m", "share_of_atoms": 0.333, "formation_energy_eV_per_atom": -2.126, "structure_is_by_analogy": true}, {"formula": "K2ErBr5", "space_group": "Pnma", "share_of_atoms": 0.222, "formation_energy_eV_per_atom": -2.099, "structure_is_by_analogy": true}], "energy_above_that_mixture_meV_per_atom": 25}, "structure": {"cell": {"a": 7.434, "c": 6.734}, "sites": [["K", "1a", 0, 0, 0], ["Er", "1d", "1/3", "2/3", 0.5], ["Sn", "1f", "2/3", "1/3", 0.5], ["Br", "6l", 0.0203, 0.3749, 0.2613]], "relaxed_in": "r²SCAN+rVV10", "before_relaxation": {"source": "a calculated one from the Alexandria database", "space_group": "P312", "cell": {"a": 7.539, "c": 7.162}, "sites": [["K", "1a", 0, 0, 0], ["Er", "1d", "1/3", "2/3", 0.5], ["Sn", "1f", "2/3", "1/3", 0.5], ["Br", "6l", 0.021, 0.3766, 0.2735]]}}, "notes_on_the_results": {"notes": ["Through its 6 Br, Er shares edges with 3 Sn. Through its 6 Br, Sn shares edges with 3 Er. That count leaves out K.", "The formation energy is relative to bcc K, hcp Er (taken without spin, though weak 5d moments would lower that metal by about 20 meV per atom in r²SCAN with 4f frozen), grey Sn and solid Br₂.", "No moments survive from a start with parallel spins.", "The band gap is direct, at a point near k = (0.67, −0.33, 0.21). The conduction bands are as low at A, to within 0.01 eV. Here k is in the reciprocal axes of the conventional cell.", "In VASP's r²SCAN, the gap with spin–orbit coupling is 3.57 eV, against 3.82 eV without it. Its band edges weren't searched for again with spin–orbit coupling, so its gap with that may be too wide."], "on_the_method": {"known_error": "On compounds with a large volume per atom in our tests, it missed measured formation enthalpies by 0.06 eV per atom and volumes by 1.7% on average. Its competing phases and elements may have used any of our builds. Put on one zero, their energies agreed within 0.13 meV per atom in nine of ten, but about one magnetic run in fifty ended in another state."}}, "run_times": {"relaxation_and_ground_state": ["The learned potential PET-OMat, first guess at the structure, which DFT may not use (9 atoms): 9 s on 4 vCPUs (AMD EPYC).", "Our DFT code, r²SCAN+rVV10 single point (9 atoms, 36 k-points, spin-polarised): 26 s on 4 vCPUs (Intel Xeon).", "Our DFT code, r²SCAN+rVV10 relaxation (9 atoms, 36 k-points, 7 steps): 44 s on 4 vCPUs (Intel Xeon).", "Our DFT code, r²SCAN+rVV10 relaxation (9 atoms, 150 k-points, 2 steps): 10 s on 16 vCPUs (Intel Xeon).", "Our DFT code, r²SCAN+rVV10 single point with band energies, 2 runs (9 atoms, 36 k-points): 13 s (bands at 12 k-points) and 27 s (bands at 34 k-points) on 4 vCPUs (Intel Xeon)."]}}